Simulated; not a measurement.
{"formula": "HfMo2O8", "space_group": "P-31c", "property": "doping limits", "method": {"name": "r²SCAN+rVV10 supercells of the charged native defects, at one k-point, corrected for their size, and set against HSE06's band edges", "program": "VASP 6.6.1, with our DFT code for the band edges and the permittivity, and pydefect 0.10.1 for the correction", "known_error": "Where two crystals' limits differed by 0.75 eV or more, the one with the lower value had reached the higher measured carrier density in 26 of 26 p-type pairs, mostly against three oxides, and 36 of 47 n-type ones, and in wide gaps the limits can be too hopeful by 0.7 eV or more."}, "notes": ["A limit is the Fermi level at which the first of these native defects costs nothing, and says nothing of whether a dopant dissolves or is shallow.", "The remaining notes are on the crystal's structure and ground state.", "A real form can lie above another if it is made at high pressure or temperature. DFT can also misrank two forms, as r²SCAN puts rutile above anatase, and hcp Co above bcc.", "In a wide-gap oxide of Ti, V, Nb, Ta, Mo or W, the gap in r²SCAN+rVV10 is typically 0 to 15% below the measured edge of absorption, by our tests."], "values": {"host_band_gap_eV": 4.67, "p_type_limit_above_valence_band_eV": null, "n_type_limit_below_conduction_band_eV": 0.45, "growth_for_these_limits": "the best for each doping"}, "structure": {"cell": {"a": 10.069, "c": 11.401}, "sites": [["Hf", "2b", 0, 0, 0], ["Hf", "4f", "1/3", "2/3", 0.0296], ["Mo", "12i", 0.0166, 0.3429, 0.6529], ["O", "12i", 0.0052, 0.1693, 0.1047], ["O", "12i", 0.0514, 0.3643, 0.8001], ["O", "12i", 0.1634, 0.4966, 0.1307], ["O", "12i", 0.1618, 0.5008, 0.5721]], "relaxed_in": "r²SCAN+rVV10", "starting_structure": "a calculated one from the Materials Project"}, "ground_state": {"method": "r²SCAN+rVV10", "program": "our DFT code", "energy_above_hull_meV_per_atom": 22, "magnetic_order": "none"}, "notes_on_the_results": {"notes": ["The limits are from vacancies of Hf, Mo and O; the vacancy of a whole MoO₄ ion; interstitial Hf, Mo and O; the antisites O on Hf, O on Mo, Hf on O, Mo on O, Mo on Hf and Hf on Mo. Of the sites of O, only three were calculated. Net charges are in brackets, with any spin. With its electrons paired, each is taken at its usual charges, or, if it has none, at growing charges of both signs, up to one that is too great for it, and beyond 4 only as far as its ions' full charges lead. Unpaired electrons are tried where one of those states has a level for them. A listed state needn't be the defect's stable one anywhere in the gap, and at a high charge may include carriers that the host traps beside it. No molecular ion was calculated as an interstitial. The supercell has 66 atoms, and its images lie 10.1 Å apart. There, at one mean-value k-point, away from Γ, VASP relaxed 120 defect structures with PBEsol, and then, with r²SCAN+rVV10, each defect's best at each charge that it held. A relaxation stops, often at its first step in the second functional, once it is predicted to gain under 4 meV more in the first or 8 meV in the second, and that gain is counted. One that runs out of steps may have up to 50 meV left. The size correction (after Kumagai and Oba) uses a static permittivity of 7.2 to 13.3 by axis.", "Aligned by the mean electrostatic potential, HSE06's valence-band top lies 0.67 eV below r²SCAN+rVV10's, and its conduction-band bottom 0.38 eV above r²SCAN+rVV10's, whose gap is 3.62 eV with the supercell's settings. These values leave out spin–orbit coupling, which narrows the ground state's gap by 0.07 eV. HSE06 can make a gap this wide too narrow, and both limits too hopeful. In our tests the limits were up to 0.7 eV too hopeful in main-group oxides and nitrides, and the gaps fell shortest in salts, while those of titanates and a tantalate were about right. The chemical potentials are bounded by the crystal's competing phases, calculated in our DFT code with r²SCAN+rVV10 at 0 K, and by O₂ at 1000 K and 1 bar, with free energies from CODATA and the NIST-JANAF tables. Any lower form of its own formula is ignored. These energies put the crystal 19 meV per atom above its competing phases of other formulas, which is within the functional's error, so it is taken as level with them, which narrows the chemical potentials' range or fixes them.", "p-type limit: not settled, since the whole cell rearranged around Hf on O (6+), one form of Mo on O (6+, spin 1) and Mo on O (8+), which might pin first. The structures that did settle put it at 1.93 eV or more, counted from the valence-band top into the gap. With the Fermi level at that value, interstitial Hf (4+) costs nothing. This is with chemical potentials, counted from the elements at 0 K, of −9.39 eV for Hf, −5.08 eV for Mo and −1.10 eV for O, in equilibrium with O₂ gas at 1000 K and 1 bar, solid HfO₂ from the Materials Project and solid MoO₃.", "In that growth, with the Fermi level at the valence-band top, the formation energies, in the order in which the donors would pin it, are −7.70 eV for interstitial Hf (4+), −3.69 eV for Mo on Hf (2+), −3.56 eV for the O vacancy (2+), −7.72 eV for Hf on O (5+, spin 1/2), −7.70 eV for interstitial Mo (5+, spin 1/2), −8.59 eV for interstitial Mo (6+), −8.15 eV for Mo on O (6+, spin 1), −9.31 eV for Mo on O (7+, spin 1/2), −6.39 eV for Mo on O (5+, spin 3/2), −1.21 eV for Mo on Hf (+, spin 1/2), −2.38 eV for the MoO₄ vacancy (2+), −3.33 eV for Hf on O (4+), −3.13 eV for Mo on O (4+), −0.32 eV for Hf on O (3+, spin 1/2), −0.27 eV for Mo on O (3+, spin 1/2), 2.95 eV for Mo on O (2+, spin 1), 3.74 eV for Hf on O (2+), 7.74 eV for O on Mo (2+), 6.66 eV for Mo on O (+, spin 1/2) and 8.45 eV for O on Mo (+, spin 1/2). For O on Hf (2+), O on Hf (4+), a lower form of O on Mo (2+), O on Mo (4+), O on Mo (3+) and a lower form of Hf on O (2+) there is only a rough estimate from PBEsol, by which each would pin the Fermi level later. Interstitial Hf (4+) has 6 O at 2.09 Å.", "n-type limit: 0.45 eV, counted from the conduction-band bottom into the gap. With the Fermi level there, interstitial O (2−) costs nothing. This is with chemical potentials, counted from the elements at 0 K, of −8.27 eV for Hf, −3.40 eV for Mo and −1.66 eV for O, in equilibrium with solid HfO₂ from the Materials Project, solid MoO₃ and solid Mo₈O₂₃ from the Materials Project.", "In that growth, with the Fermi level at the conduction-band bottom, the formation energies, in the order in which the acceptors would pin it, are −0.91 eV for interstitial O (2−), −1.21 eV for interstitial O (3−, spin 1/2), −0.97 eV for the Hf vacancy (4−), −0.24 eV for Hf on Mo (2−), −0.12 eV for Hf on Mo (3−, spin 1/2), 2.92 eV for the Mo vacancy (6−), 3.84 eV for the Mo vacancy (5−, spin 1/2), 3.76 eV for O on Hf (4−), 3.71 eV for O on Hf (3−, spin 1/2), 1.33 eV for interstitial O (−, spin 1/2), 6.90 eV for O on Mo (4−), 7.57 eV for O on Mo (3−, spin 1/2), 2.58 eV for Hf on Mo (−, spin 1/2), 5.83 eV for O on Hf (2−), 11.95 eV for Hf on O (4−), 8.37 eV for Mo on O (2−), 9.13 eV for O on Mo (2−), 11.00 eV for Hf on O (2−), 7.41 eV for Mo on O (−, spin 1/2) and 10.86 eV for O on Mo (−, spin 1/2). Where a defect costs more at a greater charge, by these energies it never takes that charge with the Fermi level in the gap. For the Hf vacancy (3−), a lower form of O on Hf (4−), O on Hf (−), a lower form of O on Hf (3−, spin 1/2), O on Mo (6−), O on Mo (8−), O on Mo (5−) and a lower form of Hf on O (2−) there is only a rough estimate from PBEsol, by which each would pin the Fermi level later. Interstitial O (2−) has 2 Mo at 1.84 to 1.96 Å.", "O on Hf (6−), O on Hf (5−), Hf on O (−), Hf on O (3−), Mo on O (4−) and Mo on O (3−) are left out, since each doesn't hold that charge here, and gives electrons to the conduction band or to distant atoms. Whether a defect holds a charge was tested only in PBEsol or r²SCAN, so a state that is left out might be held with the Fermi level between r²SCAN's band edge and HSE06's. One of the runs for O on Hf (6−) gave no usable energy, so a cheaper form may have been missed. A hole or an electron in a wide orbital that is made of a band's own states is taken to move with that band's edge from r²SCAN to HSE06. The formation energies above include that change, which is 1.52 eV for Hf on O (2−), 1.52 eV for Hf on O (4−), 0.38 eV for Hf on Mo (3−, spin 1/2) and 0.76 eV for Mo on O (2−).", "The remaining notes are on the crystal's structure and ground state.", "The crystal lies 22 meV per atom above another structure of this formula, one from the Materials Project in space group C2/c."]}, "run_times": {"this_property": ["Our DFT code, r²SCAN single point (66 atoms, 12 k-points): 25 s on 4 vCPUs (AMD EPYC).", "Our DFT code, r²SCAN single point (66 atoms, 4×4×4 k-mesh): 26 s on 16 vCPUs (AMD EPYC).", "Our DFT code, r²SCAN single point with band energies, 3 runs (66 atoms): from 20 s (12 k-points, bands at 10 k-points) to 33 s (12 k-points, bands at 13 k-points) on 16 vCPUs (AMD EPYC), summing to 75 s.", "Our DFT code, HSE06 single point with band energies (66 atoms, 2×2×2 k-mesh, bands at 1 k-point): 5.0 min on 32 vCPUs (AMD EPYC).", "Our DFT code, r²SCAN DFPT Γ-point phonons, permittivity and Born charges with their ground state (66 atoms, 12 k-points, further k-points of its own for the field's response): 7.9 min on 16 vCPUs (AMD EPYC).", "pydefect, finite-size charge corrections, 162 runs: 2 to 4 s each on 4 vCPUs, summing to 7.5 min.", "Its runs, timed or not, include those on the perfect crystal, and any on an element, but not those behind its hull of competing phases."]}}